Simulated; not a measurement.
{"formula": "Nb3Fe3N", "space_group": "Fd-3m", "property": "electron–phonon coupling and superconductivity", "method": {"name": "An attempt at harmonic phonons and their coupling to the electrons by linear response in r²SCAN, without spin–orbit coupling, and then at the isotropic Eliashberg equations, with an assumed μ* of 0.13, the conventional value (arXiv:cond-mat/9604124), which we take at the phonons' root mean square energy", "program": "dft", "known_error": "In our tests on 39 superconductors it gave 0.3 to 5.5 times the measured transition temperature, and typically 1.3 times, on 20 its λ was typically 1.5 times the value inferred from experiment, and a few metals that hardly superconduct, or don't, got transitions of up to 12 K."}, "notes": ["The DFT code relaxed the crystal again in r²SCAN, where its volume is 6.3% smaller and its atoms move by up to 0.11 Å. Linear response gave its harmonic phonons and their coupling to the electrons, on a mesh that stands for a supercell 11 Å wide. The electrons' smearing of 0.4 eV, with which the phonons were calculated, can hide a weak charge-density wave. For the sums over the Fermi surface, the phonons and their coupling were interpolated onto a much denser mesh.", "The remaining notes are on the crystal's structure and ground state.", "r²SCAN can give a metal moments that are too large, or that the real one lacks, and can choose the wrong order."], "caution": "Some of these results are doubtful; see the notes after them.", "values": {"electron_phonon_coupling_lambda": null, "superconducting_temperature_K": null}, "structure": {"origin_choice": 2, "cell": {"a": 11.442}, "sites": [["Nb", "48f", 0.4348, 0.125, 0.125], ["Fe", "16c", 0, 0, 0], ["Fe", "32e", 0.2048, 0.2048, 0.2048], ["N", "16d", 0.5, 0.5, 0.5]], "relaxed_in": "r²SCAN", "starting_structure": "a calculated one from the Materials Project"}, "ground_state": {"method": "r²SCAN", "program": "dft", "energy_above_hull_meV_per_atom": 0, "magnetic_order": "ferromagnetic"}, "notes_on_the_results": {"notes": ["No value is given. The ground state has moments, which a run in PBEsol didn't keep, and this calculation is of the crystal without them.", "Its Fermi surface has features that are too fine for the mesh. There were 2 runs, in which the phonons' mesh, the k-points and the Fermi surface's mesh stood for supercells of the following widths. At 11, 34 and 90 Å, the Fermi surface wasn't well resolved, and λ was 0.58. At 11, 34 and 134 Å, the same happened. No larger mesh was tried, by our limits on a calculation's memory and time. The run's numbers follow all the same. They may be far off.", "Coupling: λ = 0.58, with 0.77 states per eV per atom at r²SCAN's Fermi level. The phonons that couple have a logarithmic mean of 20.6 meV and a root mean square of 25.1 meV, so λ⟨ω²⟩ = 367 meV². That product goes inversely as the mass of the atoms that move, so it weighs light atoms most, and compares the strength of scattering only between crystals of like masses. The highest phonon is 71.8 meV.", "Phonons under 19.7 meV give half of λ. By wavevector, the 48% of the zone that couples most strongly gives half. The three lowest of the 84 branches give 8%. By the atoms that move, Nb gives 0.31, Fe gives 0.25 and N gives 0.02.", "Transition: the isotropic Eliashberg equations give 3.1 K with an assumed repulsion of μ* = 0.13 at the phonons' root mean square energy, 4.6 K with 0.10 and 1.9 K with 0.16. McMillan's formula gives 3.4 K, and Allen and Dynes's 3.5 K.", "The anisotropic equations, which let the gap vary over the Fermi surface as it can in a clean crystal, and follow the density of states away from the Fermi level, give 3.5 K. At a quarter of that temperature, the middle 90% of the states at the Fermi level have gaps of 0.38 to 0.63 meV, a spread of 48% of their mean.", "The coupling makes the electrons 1 + λ = 1.58 times as heavy, and with that their heat capacity over the temperature is γ = 20.18 mJ/(mol K²) per formula unit. The bands alone give a plasma energy of E = 1.9 eV and a Fermi speed of v = 0.15 × 10⁶ m/s, in the mean over directions. Without defects, the London penetration depth is then ħc√(1 + λ)/E = 130 nm. Mitrović's fit gives a superconducting gap of Δ = 0.472 meV for the isotropic transition, and so a coherence length of ħv/(πΔ(1 + λ)) = 42.2 nm.", "With an eighth of the points on the mesh for the Fermi surface, λ comes out within 1%, and the transition within 0.1 K. The density of states on the mesh for the Fermi surface is 16% above the converged one, so λ is probably about as much too high. The figure that is given for the states at the Fermi level is the converged one, and not the mesh's. These numbers are from the run at 11, 34 and 134 Å. At q = (0.5, 0.5, 0.5) in the reciprocal axes of the cell that is given, where a distortion would double the primitive cell, the phonons are merely interpolated, so an instability there could be missed."]}, "run_times": {"this_property": ["r²SCAN single point, 2 runs (28 atoms): 26 s (7×7×7 k-mesh) and 27 s (3×3×3 k-mesh) on 4 vCPUs.", "r²SCAN relaxation (28 atoms, 5×5×5 k-mesh, 6 steps): 17 s on 16 vCPUs (AMD EPYC).", "r²SCAN DFPT electron–phonon coupling with its ground state, Boltzmann resistivity and Eliashberg equations, 2 runs (28 atoms, 108 k-points, 4-point q-mesh): 77 min (2,048-point fine k- and q-mesh) and 2.9 h (6,912-point fine k- and q-mesh) on 60 vCPUs.", "Together these used 249 vCPU-hours."]}}